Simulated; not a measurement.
{"material": "rock-salt MgO with 1 Be for Mg in 16 formula units, as a (001) film clamped to the lattice of NbN", "wanted": "its permittivity, soft modes and gap, as a capacitor's dielectric", "series": ["rock-salt MgO with 1 Be for Mg in 16 formula units, as a (001) film clamped to the lattice of an electrode: the electrode changes", "rock-salt MgO with 1 Be for Mg in 16 formula units, as a (hkl) film clamped to the lattice of NbN: the film's plane changes", "rock-salt MgO with n times 1 Be for Mg, with its cations in a quasi-random order, as a (001) film clamped to the lattice of NbN: the share changes"], "method": "Plane-wave PAW DFT in VASP 6.6.1 (a patched build, r10), at 0 K and without spin, in a neutral periodic cell, Mg₁₅BeO₁₆. It has a cutoff of 600 eV, mostly the GW potentials, a correction for Pulay stress, and 16 k-points, moved a quarter of a step off Γ. The learned potential PET-MAD searched for distortions from 33 shaken starts, and PBEsol relaxed its lowest 2 minima and went on from the lowest. Each functional relaxed the atoms and the lattice itself, and went on downhill wherever a vibration at Γ was unstable, alone or with a strain, whose stiffness was taken from the learned potential. So only distortions with this cell's period were tried. The film is a bulk cell with no surfaces, which can stretch and shear out of its plane. Its strain is counted from the stress-free cell's lattice in the same functional, with the shear that its dopants' order gives it, and is positive in tension. The electrode gives only its lattice, which is relaxed in that functional without spin. The misfit is between the two crystals' lattices, each averaged to its ideal phase's symmetry. Force constants are by central differences: along all 93 directions in PBEsol, and along the soft and polar ones (11 in r²SCAN+rVV10 and 14 in the LDA) in the others, with PBEsol's between the rest. Optical permittivities and Born charges are by perturbation theory, which VASP doesn't have for meta-GGAs. So each permittivity that is labelled r²SCAN+rVV10 has that functional's structure and forces, but PBEsol's optical part and Born charges on that structure. For fields of 1 MV/cm, the atoms are relaxed at fixed strain under the field's forces on their zero-field Born charges, with the symmetry that the field leaves. Gaps are on a finer mesh through Γ. A hybrid's is for the r²SCAN+rVV10 structure, as PBEsol's gap there plus the hybrid's change from it on a coarse mesh. The dielectric-dependent hybrid is PBE0 with its share of exact exchange set to 1 over PBEsol's mean optical permittivity there.", "definitions": "Permittivities are relative and at fixed strain, for one domain with classical ions at 0 K, and have no part from moving walls, hopping defects or carriers. a, b and c are the conventional axes of the ideal rock-salt structure, as this cell deforms them. Where it shears them, values along a, b and c are along the three perpendicular directions that lie nearest to them. A mean is a third of the trace. A numerical range is for every force constant being 0.1 eV/Å² stiffer or softer, and a permittivity is given as over a value where a direction that carries a dipole is too flat to resolve. The permittivity between two fields is the change in electric displacement over the change in field, each applied to the relaxed cell. An axis's soft mode is the lowest transverse vibration that gives at least a tenth of the ions' permittivity along it, or else the one that gives most. Where several give about a tenth, a slight change in the forces can change which that is. Even with no strain, a film's plane can split equal vibrations, and so their share. A negative frequency is an imaginary one. A polar distortion is one that allows a polarisation which the ions on their ideal sites wouldn't, and may be only a dopant's off-centring. Shifts are from the nearest ideal sites, less the anions' mean shift. Their polarisation has no part from the electrons, and includes that of the atoms that move around a dopant or vacancy, which isn't ferroelectricity. Space groups hold within 0.012 Å, and coordinations are Hoppe's effective ones. A cell's framework is the bonds of the cations on Mg's sites, up to 1.3 times each one's mean length. The cell counts as its phase while it keeps most of the ideal framework's bonds, gains few others, and keeps roughly its shape, so it may be tilted, distorted, or rebuilt around a dopant.", "known_errors": ["Against measurements, where the first method is judged by marks that were set beforehand. In these checks alone, a cell with any polar distortion counts as having a 1/ε of 0, since none of the measured crystals is ferroelectric.", "1/ε of rock-salt oxides at room temperature, in r²SCAN+rVV10, PBEsol and the LDA: 4 values are off by a mean 20%, 32% and 29%, or with signs −18%, −32% and −27% (mark 20%). That passes.", "1/ε between undoped oxides or their axes, in r²SCAN+rVV10, PBEsol and the LDA: 20 changes are off by 23%, 24% and 26% of their mean size (mark 50%); the sign is right in 20, 20 and 20 of 20 (mark 80%). That passes. Scored again afterwards, with each polar cell's own permittivity: 20 changes are off by 24%, 26% and 26% of their mean size; the sign is right in 20, 19 and 20 of 20.", "1/ε with doping or alloying, in rutile, perovskites and MgO, where Al in rutile has only a sign, in r²SCAN+rVV10, PBEsol and the LDA: 7 changes are off by 132%, 122% and 136% of their mean size (mark 50%); the sign is right in 8, 5 and 7 of 10 (mark 80%). That misses. Scored again afterwards, with each polar cell's own permittivity: 7 changes are off by 62%, 72% and 63% of their mean size; the sign is right in 8, 6 and 7 of 10.", "Anatase's soft mode under strain, with no measurement on strained rutile, in r²SCAN+rVV10, PBEsol and the LDA: 3 changes are off by 113%, 121% and 62% of their mean size (mark 50%); the sign is right in 3, 3 and 3 of 3 (mark 100%). That misses.", "The permittivity in a field has no check against measurements for such oxides.", "Undoped oxides' soft modes at room temperature, in r²SCAN+rVV10, PBEsol and the LDA: 11 values are off by a mean 17%, 27% and 15%, or with signs −14%, −27% and −9% (mark 15%). That misses.", "Lattice constants from rutile to RuO₂, IrO₂ and SnO₂, in r²SCAN+rVV10, PBEsol and the LDA: 6 changes are off by 10%, 17% and 16% of their mean size (mark 20%); the sign is right in 6, 6 and 6 of 6 (mark 100%). That passes.", "Undoped oxides' lattice constants at room temperature, in r²SCAN+rVV10, PBEsol and the LDA: 12 values are off by a mean 0.2%, 0.3% and 1.2%, or with signs −0.2%, −0.3% and −1.2% (mark 0.5%). That passes.", "Undoped oxides' optical permittivity, which for the first method is PBEsol's on its structure, in r²SCAN+rVV10, PBEsol and the LDA: 7 values are off by a mean 15%, 16% and 15%, or with signs 15%, 16% and 15% (mark 10%). That misses.", "Undoped oxides' gaps, mostly optical ones, in HSE06, the dielectric-dependent hybrid, r²SCAN+rVV10, PBEsol and the LDA: 18 values are off by a mean 8%, 6%, 29%, 42% and 40%, or with signs −2.6%, 3.0%, −29%, −42% and −40% (mark 10%); 11 changes are off by 38%, 20%, 38%, 48% and 43% of their mean size (mark 50%); the sign is right in 10, 11, 10, 9 and 10 of 11 (mark 80%). That passes.", "Measured films of about Mg₁₃Be₃O₁₆ have a permittivity of 18 (Lee and others), nearly twice MgO's, which this method misses: r²SCAN+rVV10 gives about 9.6, against MgO's 9.5.", "A finer k-mesh moved a soft mode's force constant by up to 0.1 eV/Å² in rutile, anatase and SrTiO₃, which is about 3% of a permittivity of 100, and 30% of one of 1,000. Equivalent axes can differ by as much. Four cases were repeated whole on finer meshes, which moved their gaps by under 1%.", "In the first 63 repeats in Quantum ESPRESSO, with other potentials, PBEsol's 1/ε differed by a median 3%. Soft crystals differed more: KTaO₃'s permittivity was about 330 here and 2,500 there, and BaO's 109 and 75.", "A doped cell is one arrangement, and not an average over them. So the arrangement, and the cell's shape, can decide the sign of a change, and of a trend with the share.", "The learned potential slightly favours polar forms. Of the first 135 cells that were searched again from another seed, two ended lower, by 1 and 4 meV per formula unit. "], "static_permittivity_normal_to_the_film": {"r²SCAN+rVV10": 7.26, "PBEsol": 8.07, "LDA": 7.81}, "static_permittivity_along_a_b_c": {"r²SCAN+rVV10": [20.2, 20.2, 7.26], "PBEsol": [18.0, 18.0, 8.07], "LDA": [18.7, 18.7, 7.81]}, "mean_static_permittivity": {"r²SCAN+rVV10": 15.9, "PBEsol": 14.7, "LDA": 15.1}, "optical_permittivity_along_a_b_c": {"PBEsol on the r²SCAN+rVV10 structure": [3.31, 3.31, 3.14], "PBEsol": [3.3, 3.3, 3.17], "LDA": [3.25, 3.25, 3.1]}, "normal to the film": {"static_permittivity's_numerical_range": {"r²SCAN+rVV10": [7.22, 7.3], "PBEsol": [8.01, 8.12], "LDA": [7.73, 7.89]}, "permittivity_between_fields_of_±1_MV_per_cm": {"r²SCAN+rVV10": 7.26, "PBEsol": 8.07, "LDA": 7.82}, "polarisation_gained_in_each_field_uC_per_cm2": {"r²SCAN+rVV10": [0.55, 0.56], "PBEsol": [0.62, 0.63], "LDA": [0.6, 0.61]}, "energy_stored_in_each_field_J_per_cm3": {"r²SCAN+rVV10": [0.28, 0.28], "PBEsol": [0.31, 0.32], "LDA": [0.3, 0.31]}}, "soft_mode_along_a_b_c_per_cm": {"r²SCAN+rVV10": [220, 220, 494], "PBEsol": [275, 275, 474], "LDA": [227, 227, 535]}, "its_share_of_the_ions'_permittivity": {"r²SCAN+rVV10": [0.17, 0.17, 0.11], "PBEsol": [0.1, 0.1, 0.15], "LDA": [0.1, 0.1, 0.34]}, "the_cell's_lowest_and_highest_optical_vibration_per_cm": {"PBEsol": [154, 713]}, "gap_eV": {"r²SCAN+rVV10": 4.85, "PBEsol": 3.99, "LDA": 4.24, "HSE06": 5.74, "dielectric-dependent hybrid": 7.05}, "dielectric-dependent_hybrid's_share_of_exact_exchange": 0.307, "space_group": {"r²SCAN+rVV10": "Cm, with a polar distortion", "PBEsol": "Cm, with a polar distortion", "LDA": "Cm, with a polar distortion"}, "a_b_c_A": {"r²SCAN+rVV10": [4.405, 4.405, 4.05], "PBEsol": [4.381, 4.381, 4.09], "LDA": [4.358, 4.358, 4.031]}, "angles_deg": {"r²SCAN+rVV10": [90.3, 89.7, 90.2], "PBEsol": [90.2, 89.8, 90.2], "LDA": [90.2, 89.8, 90.2]}, "volume_per_formula_unit_A3": {"r²SCAN+rVV10": 19.65, "PBEsol": 19.63, "LDA": 19.14}, "mean_polar_shift_of_Mg_along_a_b_c_A": {"r²SCAN+rVV10": [0.031, -0.031, 0.011], "PBEsol": [0.029, -0.029, 0.012], "LDA": [0.029, -0.029, 0.011]}, "polarisation_of_the_ions'_shifts_by_formal_charges_uC_per_cm2": {"r²SCAN+rVV10": 14.6, "PBEsol": 13.8, "LDA": 13.9}, "as_a_film": {"normal_along_a_b_c": [0.0, 0.0, 1.0], "electrode's_a_A": {"r²SCAN+rVV10": [4.405], "PBEsol": [4.381], "LDA": [4.358]}, "strain_of_a_that_sets_the_plane_percent": {"r²SCAN+rVV10": [5.51], "PBEsol": [4.4], "LDA": [5.11]}, "mean_stress_in_the_plane_GPa": {"r²SCAN+rVV10": 12.4, "PBEsol": 9.6, "LDA": 12.0}, "energy_over_the_stress-free_cell_meV_per_formula_unit": {"r²SCAN+rVV10": 89.7, "PBEsol": 54.6, "LDA": 77.7}}, "what_explains_them_in_r²SCAN+rVV10": {"by_element": {"Mg": {"mean_bond_A": 2.116, "shortest_bond_A": 1.985, "coordination": 5.5, "largest_shift_A": 0.14, "mean_PBEsol_born_charge_along_a_b_c_e": [2.01, 2.01, 1.94]}, "Be": {"mean_bond_A": 1.646, "shortest_bond_A": 1.637, "coordination": 3.0, "largest_shift_A": 0.76, "mean_PBEsol_born_charge_along_a_b_c_e": [1.86, 1.86, 2.06]}, "O": {"largest_shift_A": 0.18, "mean_PBEsol_born_charge_along_a_b_c_e": [-2.0, -2.0, -1.95]}}, "framework's_bonds": {"ideal": 96, "lost": 3, "new": 0}, "valence_edge": {"over_the_mean_potential_at_the_oxygen_cores_eV": 121.43, "elements'_shares": {"O": 0.98}}, "conduction_edge": {"over_the_mean_potential_at_the_oxygen_cores_eV": 126.29, "elements'_shares": {"O": 0.5, "Mg": 0.45, "Be": 0.05}}}, "changes": {"from": "rock-salt MgO with 1 Be for Mg in 16 formula units, as a (001) film at 0% biaxial strain", "1000 over the static permittivity normal to the film": {"r²SCAN+rVV10": 35.8, "PBEsol": 28.6, "LDA": 27.7, "methods_agree_on_the_sign": "yes"}, "1000 over the mean static permittivity": {"r²SCAN+rVV10": -39.1, "PBEsol": -27.4, "LDA": -34.0, "methods_agree_on_the_sign": "yes"}, "the permittivity between fields of ±1 MV/cm normal to the film": {"r²SCAN+rVV10": -2.54, "PBEsol": -2.43, "LDA": -2.13, "methods_agree_on_the_sign": "yes"}, "the gap, in eV": {"r²SCAN+rVV10": -0.74, "PBEsol": -0.54, "LDA": -0.69, "HSE06": -0.78, "dielectric-dependent hybrid": -0.88, "methods_agree_on_the_sign": "yes"}}, "r²SCAN+rVV10_structure": {"cell_A": [[4.408, 4.385, 4.05], [4.385, 4.408, -4.05], [-4.424, 4.424, -4.067]], "fractional_positions": {"Mg": "0.2458 0.9932 0.7457; 0.0045 0.2565 0.2400; 0.0079 0.9937 0.0151; 0.9992 0.7428 0.7582; 0.9912 0.5088 0.4841; 0.5068 0.2542 0.7457; 0.2435 0.4955 0.2400; 0.2520 0.7513 0.5014; 0.4924 0.0076 0.4870; 0.7461 0.0053 0.2537; 0.7487 0.2480 0.5014; 0.7572 0.5008 0.7582; 0.4947 0.7539 0.2537; 0.5063 0.4921 0.0151; 0.7422 0.7578 0.9954", "Be": "0.2397 0.2603 0.8986", "O": "0.0053 0.9899 0.5157; 0.0236 0.2537 0.7624; 0.9951 0.5049 0.9988; 0.4754 0.0246 0.9904; 0.2488 0.9822 0.2689; 0.5101 0.4947 0.5157; 0.9955 0.7502 0.2519; 0.2463 0.4764 0.7624; 0.2477 0.2523 0.4948; 0.5178 0.2512 0.2689; 0.7543 0.9986 0.7591; 0.5014 0.7457 0.7591; 0.2507 0.7474 0.0042; 0.7498 0.5045 0.2519; 0.7526 0.2493 0.0042; 0.7474 0.7526 0.4983"}}, "run_times": ["a search with the learned potential PET-MAD, 3 runs (8 to 32 atoms): 32 to 99 s each on 16 vCPUs (AMD EPYC, Intel Xeon).", "PBEsol relaxation in VASP, 5 runs (32 atoms): 75 to 150 s each on 32 vCPUs (AMD EPYC, Intel Xeon).", "PBEsol forces on displaced atoms in VASP, 11 runs (32 atoms): 311 to 604 s each on 32 vCPUs (AMD EPYC, Intel Xeon).", "PBEsol relaxation in VASP (8 atoms): 451 s on 16 vCPUs (AMD EPYC).", "r²SCAN+rVV10 relaxation in VASP, 2 runs (32 atoms): 354 to 577 s each on 32 vCPUs (AMD EPYC).", "PBEsol permittivity and Born charges by perturbation theory in VASP, 3 runs (32 atoms): 286 to 335 s each on 32 vCPUs (AMD EPYC).", "r²SCAN+rVV10 forces on displaced atoms in VASP, 11 runs (32 atoms): 251 to 754 s each on 32 vCPUs (AMD EPYC).", "r²SCAN+rVV10 relaxation in VASP (8 atoms): 963 s on 16 vCPUs (Intel Xeon).", "r²SCAN+rVV10 relaxation under constant forces in VASP, 2 runs (32 atoms): 537 to 582 s each on 32 vCPUs (AMD EPYC).", "r²SCAN+rVV10 levels on a fine mesh in VASP (32 atoms): 212 s on 32 vCPUs (AMD EPYC).", "PBEsol relaxation under constant forces in VASP, 2 runs (32 atoms): 85 to 108 s each on 32 vCPUs (AMD EPYC, Intel Xeon).", "PBEsol levels on a fine mesh in VASP, 3 runs (32 atoms): 92 to 116 s each on 32 vCPUs (AMD EPYC).", "LDA relaxation in VASP, 2 runs (32 atoms): 99 to 122 s each on 32 vCPUs (AMD EPYC, Intel Xeon).", "LDA forces on displaced atoms in VASP, 6 runs (32 atoms): 58 to 249 s each on 32 vCPUs (AMD EPYC, Intel Xeon).", "LDA relaxation in VASP (8 atoms): 536 s on 16 vCPUs (AMD EPYC).", "LDA permittivity and Born charges by perturbation theory in VASP (32 atoms): 345 s on 32 vCPUs (Intel Xeon).", "LDA relaxation under constant forces in VASP, 2 runs (32 atoms): 93 to 94 s each on 32 vCPUs (AMD EPYC).", "LDA levels on a fine mesh in VASP (32 atoms): 89 s on 32 vCPUs (Intel Xeon).", "HSE06 single point in VASP, 2 runs (32 atoms): 527 to 1,023 s each on 32 vCPUs (AMD EPYC).", "dielectric-dependent hybrid single point in VASP (32 atoms): 654 s on 32 vCPUs (AMD EPYC)."]}